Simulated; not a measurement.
{"formula": "RbTlHg2Se4", "space_group": "I222", "property": "refractive index and optical absorption", "method": {"name": "r²SCAN+rVV10 by independent particles, moved to HSE06's gap, without excitons, local fields, phonons or spin–orbit coupling", "program": "dft", "known_error": "In our tests on 54 crystals with direct gaps over 1.2 eV, it missed the refractive index measured below the gap by 3% on average, while Abbe numbers were about a quarter too high, and absorption near the edge was often only half the measured."}, "notes": ["If p, d or f levels of Tl and Hg form a band edge, spin–orbit coupling mixes them, which can brighten a weak or forbidden transition, though not one that parity forbids, and can shrink the spread between polarisations.", "The onsets share the error of HSE06's gap. In our tests on 150 semiconductors to which it gave 1 to 4 eV, HSE06 missed the measured gap by 0.3 eV on average, and was up to about 1 eV too narrow in ionic ones.", "The remaining notes are on the crystal's structure and ground state.", "The gap in r²SCAN+rVV10 is typically 20 to 30% too narrow, by our tests."], "caution": "Some of these results are doubtful; see the notes after them.", "values": {"refractive_index_at_long_wavelengths": 2.61, "electronic_permittivity": 6.83, "refractive_index_at_589_nm": 3.05, "refractive_index_at_589_nm_by_polarisation": {"along a": 3.37, "along b": 3.07, "along c": 2.67}, "birefringence_at_long_wavelengths": 0.517, "birefringence_at_589_nm": 0.702, "abbe_number": null, "onset_of_direct_absorption_at_1_per_μm_eV": 2.16, "onset_above_band_gap_eV": 0.19, "onset_of_direct_absorption_at_10_per_μm_eV": 2.72, "direct_absorption_at_589_nm_per_μm": 0.32, "efficiency_of_an_ideal_solar_cell_0.5_μm_thick_by_direct_absorption_percent": 17.3}, "structure": {"cell": {"a": 6.996, "b": 8.231, "c": 8.766}, "sites": [["Rb", "2a", 0, 0, 0], ["Tl", "2c", 0, 0, 0.5], ["Hg", "4j", 0, 0.5, 0.1822], ["Se", "8k", 0.2231, 0.187, 0.3247]], "relaxed_in": "r²SCAN+rVV10", "starting_structure": "a calculated one from the Alexandria database"}, "ground_state": {"method": "r²SCAN+rVV10", "program": "dft", "energy_above_hull_meV_per_atom": 10, "magnetic_order": "none"}, "notes_on_the_results": {"notes": ["Every transition is moved up by 0.52 eV, which makes the least direct gap 2.09 eV, as in HSE06. The band gap in HSE06 is 1.98 eV, and without phonons nothing is absorbed between the two.", "The transition across r²SCAN+rVV10's least direct gap, at Γ, is weak: its Kane energy 2|p|²/m is 0.81 eV, as a mean over polarisations (2.4 along a, 0.00 along b and 0.00 along c). The first transition at that point whose mean Kane energy is 1 eV or more lies 0.29 eV higher.", "Some polarisation reaches 1 per μm at 2.11 eV, and at 2.29 eV all of them do, a spread of 0.18 eV. By axis, it is first reached at 2.11 eV along a, 2.29 eV along b and 2.16 eV along c.", "Up to 9 eV, the mean ε₂, smoothed by 0.1 eV, has a peak of 9.9 at 4.0 eV.", "Light of 589 nm lies above the direct gap, so the index there is the real part of a complex one, which we haven't tested and which can change fast with the wavelength. The mean index rises by 0.4470 from 656 to 486 nm, for an Abbe number of 4.6, which doesn't count, since the crystal absorbs at or near those wavelengths.", "Sunlight (AM1.5G) offers 15.1 mA/cm² above the band gap of 1.98 eV, of which a film 500 nm thick on a mirror, with no reflection at its front, absorbs 11.3 by direct transitions. With only the radiative loss of a perfect absorber with that gap, a film's efficiency would be 17.3%.", "Spin–orbit coupling, which is left out, narrows the least direct gap by 0.08 eV, and may move the onsets by as much."]}, "run_times": {"this_property": ["HSE06 single point (8 atoms, 4×4×4 k-mesh): 22 s on 16 vCPUs (Intel Xeon).", "r²SCAN+rVV10 single point with independent-particle optics (8 atoms, 4×4×4 k-mesh, 108 bands, k·p interpolation between the k-points): 35 s on 4 vCPUs (AMD EPYC).", "r²SCAN+rVV10 single point with independent-particle optics (8 atoms, 4×4×4 k-mesh, 1 k-point for the optics, 16 empty bands): 20 s on 4 vCPUs (AMD EPYC).", "Together these used 9.5 vCPU-minutes."]}}